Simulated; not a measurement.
{"fragment": "PF3", "formula": "PF3", "covered_by": "Al*, 8 in the cell, or 7.4 a nm²", "face": "RuAl(100)", "about": "Part of a network of reactions for the thermal atomic layer deposition of RuAl on itself. The slab was cut from the crystal at rev-vdW-DF2's lattice (a = 2.993 Å), and is 8.8 Å thick, with its lowest 57% of atoms held and Al outermost. In rev-vdW-DF2 it had the lowest surface energy of 8 endings of 5 low-index faces that aren't polar, each in its smallest cell, at chemical potentials midway between those of the film's equilibria with its two neighbouring solids. In rev-vdW-DF2's tests of this slab with Cl, CO and an adatom, a finer k-mesh than the energies' moved an energy of adsorption by up to 0.02 eV (0.9%), a wider cell (where the site was the same) by 0.02 eV (0.9%), and more held layers by 0.02 eV (1.2%), where the percentages are of those energies' mean size.", "method": "Plane-wave PAW DFT in our DFT code. rev-vdW-DF2 made the structures and vibrations, from starts that learned potentials proposed, and r²SCAN+rVV10, optB88-vdW and RPBE are single points on those structures. optB88-vdW is close kin to rev-vdW-DF2, so their agreement shows little. RPBE has no dispersion, so it binds large fragments too weakly, to the slab and to each other. A star marks what is adsorbed. Energies are electronic, with no zero-point energy unless they say so. PET-MAD ran with D3 dispersion. The slab is Al48Ru36, with its lowest 48 atoms held, in a cell of 1.07 nm² by 27.5 Å, with a dipole correction. Its k-mesh is 2×2 shifted for structures and 3×3 for energies, which are extrapolated from a Gaussian smearing of 0.2 eV. Each energy had a search for lower electronic states. rev-vdW-DF2's also tested for a magnet, and the other methods have spin only where it found one. In a bond or a structure the slab's atoms are marked (s) and the layer's (l), and z is from the slab's highest atom under the layer alone. Atoms count as bonded within 1.22 times the sum of their covalent radii plus 0.1 Å, and hollows of different stacking aren't told apart. Wavenumbers are with the slab held still, so by the reduced mass the stretch of a bond to one of its atoms is too low, by up to about half where that atom is much the lighter. The layer is held still too, so the stretch of a heavy atom's bond to one of its light atoms can be several times too low. The layer serves as the surface. Its atoms stay near their places in the lowest arrangement found in which all touch the slab, and none of the slab's moves by over about 1.8 Å. Each energy is taken against that layer alone. Whatever the equation names is added to the whole layer. Whether such a layer would form, or last at a process's temperature, isn't tested here.", "the_layer_alone_in_rev-vdW-DF2": {"copies_by_their_bonds": {"Al to 4 Al": 4, "Al to 4 Al and 1 Ru": 4}, "contacts_of_bonding_length_between_copies": {"Al–Al": 12}}, "known_errors": ["Against 9 binding energies of H, O and small molecules on Ru, Rh and Ir, derived from measurements, the mean absolute error was 0.33 eV (29% of the mean size) in rev-vdW-DF2, 0.49 (43%) in r²SCAN+rVV10, 0.33 (29%) in optB88-vdW and 0.29 (25%) in RPBE. In rev-vdW-DF2, all of them were too strong. RPBE's error is mostly that of NH₃ and two alkanes, which it binds too weakly or not at all. In rev-vdW-DF2, 7 differences between them of over 0.2 eV (0.61 on average) were 25% off, and 100% had the right sign. So rev-vdW-DF2 missed our pass mark (0.2 eV and 25%, with differences under 50% off and 85% right in sign). Trends between faces are barely tested. No measured case had a halogen, a precursor or a large ligand, or was on Mo or a compound.", "That check is of clean faces. Among spectators only two values were checked, water's binding among O on Ru and CO's barrier to burning among O on Rh (with 0.44 of a layer, against the measured 0.5), and the mean absolute error was 0.18 eV (20% of the mean size) in rev-vdW-DF2, 0.33 (37%) in r²SCAN+rVV10, 0.18 (21%) in optB88-vdW and 0.27 (30%) in RPBE. These are too few for a pass.", "A lower arrangement may exist. A fragment that is no step's reactant has seldom had such a start.", "Of 161 random states and tops on covered faces, a search twice as long from another seed found one lower by over 0.1 eV for 29 (18%), by 1.12 eV at most, and only a higher one for 25. It found one for 1 of the 2 that had none.", "In 14 random cases with no spin in the narrower cells, VASP's r²SCAN+rVV10 gave the saddles' heights over their two ends within 0.008 eV of this program's on average (1.0% of their mean size), and 0.04 eV at worst."], "search": "The learned potential PET-MAD relaxed 112 starts, and then 64 changes to the lowest. Another learned potential relaxed the lowest again, with more starts. DFT relaxed 5 of the proposed structures.", "reaction": "PF3(g) → PF3*", "its_energy_eV": {"covered": {"rev-vdW-DF2": -0.63, "r²SCAN+rVV10": -0.79, "optB88-vdW": -0.68, "RPBE": -0.07, "range": "0.72 eV, 133% of their mean size (0.16 eV without RPBE)", "signs": "agree"}}, "in_rev-vdW-DF2": {"bonded": "P to 1 Al", "bonded_on_the_clean_face": "P to 4 Al; F to 1 Al (×2)", "bonds_to_the_slab_Å": {"P2–Al(s)": [2.52]}, "own_bonds_Å": {"F1–P2": 1.58, "P2–F3": 1.58, "P2–F4": 1.58}, "bader_charge_e": -0.29, "bader_charges_e": {"F1": -0.8, "P2": 2.13, "F3": -0.81, "F4": -0.81}, "work_function_eV": {"the_layer_alone": 4.17, "with_it": 4.19}, "wavenumbers_cm-1": "14 43 46 93 122 123 325 325 453 796 821 822", "structure_Å": "F1 0.00 0.00 3.33; P2 0.72 1.14 2.51; F3 2.12 1.10 3.24; F4 0.11 2.39 3.25; Al(s) 0.66 1.05 -0.01"}, "doubts": ["Some of these results are doubtful; see the notes after them."], "notes_on_the_results": {"doubts": ["In rev-vdW-DF2 1 of 3 starts of PF3* on the clean face didn't stay as they were. The lowest of those became 3 F* + P*, 2.74 eV below the given state, which may be short-lived."]}, "run_times": ["a search for a fragment's layers with the learned potential PET-MAD (108 atoms): 731 s on 16 vCPUs (AMD EPYC).", "anneals by molecular dynamics, and relaxations with a learned potential, and not DFT (92 atoms): 118 s on one shared H100.", "relaxations with a learned potential, and not DFT, 2 runs (92 to 96 atoms): 1 to 14 s each on one shared H100.", "rev-vdW-DF2 relaxation of a slab in our DFT code, 9 runs (92 to 96 atoms): 37 to 635 s each on 16 vCPUs (AMD EPYC, Intel Xeon).", "rev-vdW-DF2 single point on a slab in our DFT code, with a search for lower electronic states, 4 runs (92 to 96 atoms): 19 to 355 s each on 16 vCPUs (AMD EPYC).", "a search for a fragment's poses with the learned potential PET-MAD (96 atoms): 808 s on 16 vCPUs (Intel Xeon).", "r²SCAN+rVV10 single point on a slab in our DFT code, with a search for lower electronic states, 2 runs (92 to 96 atoms): 153 to 193 s each on 16 vCPUs (AMD EPYC, Intel Xeon).", "optB88-vdW single point on a slab in our DFT code, with a search for lower electronic states, 2 runs (92 to 96 atoms): 40 to 82 s each on 16 vCPUs (AMD EPYC, Intel Xeon).", "RPBE single point on a slab in our DFT code, with a search for lower electronic states, 2 runs (92 to 96 atoms): 29 to 49 s each on 16 vCPUs (AMD EPYC, Intel Xeon).", "rev-vdW-DF2 force constants of an adsorbate by finite differences in our DFT code (96 atoms): 315 s on 16 vCPUs (AMD EPYC)."]}